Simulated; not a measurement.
{"material": "amorphous Fe₅₆B₂₄Ti₂₀", "nominal_atomic_percent": {"B": 24.0, "Fe": 56.0, "Ti": 20.0}, "how_its_cells_were_made": "The learned potential PET-OMat-S 1.0 cooled 4 melts of about 100 atoms (starting temperature 2500 to 2800 K) at 69 to 77 K/ps, with its pressure corrected to DFT's, to 45% of their starting temperature, and then to 300 K in a few ps. VASP, in r²SCAN at one k-point, with collinear spin from a ferromagnetic start, then relaxed each glass's atoms and volume at 0 K. So fast a quench leaves more disorder than a real glass has, and the composition may really crystallise or unmix.", "cell": "Number 3 of 4. One cell's values scatter about the glass's.", "atoms_in_the_cell": {"B": 24, "Fe": 56, "Ti": 20}, "structure": {"method": "A learned potential's quench, relaxed in r²SCAN by VASP.", "cubic_cell_side_angstrom": 10.36, "positions_angstrom": {"B": [[8.72, 4.52, 7.84], [8.7, 1.99, 3.39], [4.7, 9.66, 6.41], [4.57, 8.17, 7.19], [0.91, 8.92, 5.25], [7.32, 1.31, 2.65], [7.35, 7.35, 8.5], [1.45, 7.86, 1.75], [4.61, 4.83, 5.22], [3.94, 6.94, 0.03], [0.04, 4.01, 8.4], [3.71, 2.8, 7.24], [7.62, 4.93, 0.37], [9.77, 5.99, 3.06], [0.41, 9.96, 3.9], [0.68, 3.37, 2.15], [6.55, 0.77, 8.44], [7.62, 4.69, 4.03], [4.78, 3.39, 1.64], [2.12, 6.47, 6.61], [7.07, 7.67, 5.24], [0.06, 0.26, 10.12], [5.53, 7.4, 2.81], [6.77, 10.08, 2.29]], "Fe": [[9.48, 1.09, 5.1], [6.02, 5.89, 4.15], [2.74, 8.56, 6.17], [9.93, 7.04, 1.15], [6.61, 8.77, 6.99], [9.0, 8.69, 8.29], [7.03, 9.31, 9.26], [5.77, 3.6, 10.11], [2.74, 2.99, 2.28], [3.92, 0.06, 4.74], [7.16, 2.71, 8.02], [4.77, 9.46, 2.76], [5.82, 8.46, 0.94], [4.17, 4.62, 3.22], [6.96, 5.26, 8.73], [2.96, 7.59, 8.48], [0.32, 2.06, 9.14], [0.94, 4.04, 0.12], [1.67, 5.45, 8.43], [7.96, 0.46, 6.89], [5.4, 7.39, 9.04], [7.67, 4.58, 6.09], [5.48, 3.78, 6.78], [10.07, 8.09, 3.24], [2.23, 0.47, 9.24], [2.64, 0.65, 2.87], [7.8, 6.06, 2.35], [0.41, 1.6, 3.18], [9.48, 3.91, 3.71], [4.83, 1.96, 8.74], [1.58, 2.71, 7.04], [1.98, 6.57, 0.2], [5.22, 1.54, 2.72], [5.0, 8.1, 4.87], [3.12, 0.77, 7.03], [0.86, 6.74, 4.82], [8.61, 0.83, 9.15], [3.92, 1.64, 0.63], [3.25, 6.41, 4.72], [8.83, 10.25, 3.06], [3.36, 4.69, 0.67], [1.45, 1.57, 0.89], [3.64, 7.08, 2.19], [0.51, 7.68, 7.13], [7.32, 8.24, 3.21], [9.49, 4.7, 1.38], [8.38, 6.72, 6.91], [3.01, 4.6, 6.44], [0.64, 9.82, 1.71], [7.68, 7.1, 0.12], [1.61, 0.65, 5.21], [8.68, 3.48, 9.71], [8.61, 6.39, 4.65], [2.3, 8.65, 3.6], [2.7, 2.94, 9.16], [5.53, 1.19, 6.63]], "Ti": [[5.77, 6.31, 6.71], [4.65, 9.85, 8.79], [0.08, 5.13, 6.44], [7.05, 3.5, 2.18], [0.44, 10.34, 7.4], [6.55, 10.18, 4.67], [6.49, 1.11, 0.4], [8.57, 9.37, 0.82], [5.58, 5.73, 1.1], [9.03, 8.86, 5.5], [9.63, 6.04, 9.26], [4.2, 5.07, 8.8], [1.57, 5.54, 2.52], [7.1, 2.57, 4.96], [1.44, 3.42, 4.52], [4.0, 2.49, 4.85], [0.8, 8.47, 9.69], [9.35, 2.57, 6.89], [3.13, 9.2, 0.82], [9.34, 1.94, 1.17]]}}, "density": {"method": "The volume that VASP's r²SCAN gave after the learned potential's quench.", "known_error": "Against 31 measured amorphous metals it was 3% high on average, and its root-mean-square error in a change was 9%.", "g_per_cm3": 6.49}}